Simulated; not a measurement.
{"formula": "ScPd5Au2", "space_group": "Pbam", "property": "relaxed structure and formation energy", "method": {"name": "r²SCAN", "program": "dft", "known_error": "On alloys and other crystals with few anions or none in our tests, it missed measured formation enthalpies by 0.05 eV per atom and volumes by 1.5% on average. Its competing phases and elements may have used any of our builds. Put on one zero, their energies agreed within 0.13 meV per atom in nine of ten, but about one magnetic run in fifty ended in another state."}, "notes": ["A learned potential took the relaxation's first steps, and DFT finished it. No distortion of lower symmetry was looked for, except any that an order of spins or orbitals brings, so the crystal may be unstable against one.", "The values with spin–orbit coupling rest on a further run, with no atom moved. All the others leave it out.", "The hull is built from a list of measured and predicted phases of these elements, in the same method. Most of those were relaxed by a learned potential and then loosely by DFT, which in a few left the potential's cell as it was.", "In our tests the cohesive energies of 22 transition metals missed by 0.4 eV per atom on average, and a compound carries its elements' errors in proportion.", "The states at the Fermi level are averaged over about 0.1 eV.", "A label such as Pd1 counts that element's sites, in the structure's order.", "The formation energy is relative to hcp Sc (ferromagnetic in r²SCAN, unlike the real metal; the moments lower that metal by about 40 meV per Sc atom), fcc Pd (ferromagnetic in r²SCAN, unlike the real metal; the moments lower that metal by about 10 meV per Pd atom) and fcc Au.", "Our list of phases has no other structure of this formula, so none was compared."], "values": {"formation_energy_eV_per_atom": -0.51, "energy_above_hull_meV_per_atom": 3, "cohesive_energy_eV_per_atom": 4.43, "band_gap_eV": 0.0, "states_at_fermi_level_per_eV_per_atom": 0.27, "unenhanced_sommerfeld_coefficient_mJ_per_K2_per_mol_of_atoms": 0.64, "density_g_per_cm3": 12.66, "volume_Å3_per_atom": 15.92, "magnetic_order": "none", "formation_energy_with_spin_orbit_eV_per_atom": -0.516, "band_gap_with_spin_orbit_eV": 0.0, "states_at_fermi_level_with_spin_orbit_per_eV_per_atom": 0.28, "dimensions_of_bonding": 3, "is_polar": false, "nearest_neighbours_Å": {"Sc–Pd": 2.76, "Pd–Au": 2.79}, "neighbours": {"Sc": "8 Pd (2 at 2.76, 4 at 2.78 and 2 at 2.80 Å) and 4 Au at 2.90 Å [cuboctahedron]", "Pd1": "2 Sc at 2.80 Å, 4 Au at 2.81 Å and 6 Pd (2 at 2.85 and 4 at 2.86 Å) [cuboctahedron]", "Pd2": "1 Sc at 2.76 Å, 4 Au (2 at 2.80 and 2 at 2.84 Å) and 7 Pd at 2.80 to 2.87 Å [cuboctahedron]", "Pd3": "2 Sc at 2.78 Å, 4 Au (1 at 2.79, 1 at 2.80 and 2 at 2.81 Å) and 6 Pd (2 at 2.84, 2 at 2.86 and 2 at 2.87 Å) [cuboctahedron]", "Au": "10 Pd at 2.79 to 2.84 Å and 2 Sc at 2.90 Å [cuboctahedron]"}, "shortest_distances_of_other_pairs_Å": {"Au–Au": 3.88}, "lowest_mixture_of_other_formulas": [{"formula": "ScPd6Au2", "space_group": "P4_2/mnm", "share_of_atoms": 0.643, "formation_energy_eV_per_atom": -0.469, "structure_is_from": "Alexandria"}, {"formula": "ScPd6Au5", "space_group": "Immm", "share_of_atoms": 0.214, "formation_energy_eV_per_atom": -0.39, "structure_is_from": "Alexandria"}, {"formula": "Sc2Pd5Au", "space_group": "Pbam", "share_of_atoms": 0.143, "formation_energy_eV_per_atom": -0.895, "structure_is_from": "OQMD"}], "energy_above_that_mixture_meV_per_atom": 3}, "structure": {"cell": {"a": 5.603, "b": 11.21, "c": 4.056}, "sites": [["Sc", "2a", 0, 0, 0], ["Pd", "2c", 0, 0.5, 0], ["Pd", "4g", 0.0169, 0.2461, 0], ["Pd", "4h", 0.2352, 0.8786, 0.5], ["Au", "4h", 0.233, 0.6278, 0.5]], "relaxed_in": "r²SCAN", "before_relaxation": {"source": "a calculated one from the Open Quantum Materials Database", "space_group": "Pbam", "cell": {"a": 5.657, "b": 11.29, "c": 4.077}, "sites": [["Sc", "2a", 0, 0, 0], ["Pd", "2c", 0, 0.5, 0], ["Pd", "4g", 0.0172, 0.2466, 0], ["Pd", "4h", 0.2346, 0.8787, 0.5], ["Au", "4h", 0.2335, 0.6278, 0.5]]}}, "notes_on_the_results": {"notes": ["The relaxed crystal is itself among the listed phases, one from OQMD.", "No lower state came from starting with parallel spins.", "Its electrons could fill whole bands, but these overlap the next by at least 1.35 eV."]}, "run_times": {"relaxation_and_ground_state": ["The learned potential PET-MAD, first guess at the structure, which DFT may not use (16 atoms): 12 s on 4 vCPUs (AMD EPYC).", "r²SCAN single point, 2 runs (16 atoms): 28 s (140 k-points, light settings) and 33 s (32 k-points, spin-polarised) on 4 vCPUs (Intel Xeon).", "r²SCAN single point, 3 runs (16 atoms): from 11 s (140 k-points, spin-polarised, light settings) to 23 s (378 k-points) on 16 vCPUs (Intel Xeon), summing to 50 s.", "r²SCAN relaxation (16 atoms, 168 k-points, 5 steps): 17 s on 16 vCPUs (Intel Xeon).", "r²SCAN single point with band energies (16 atoms, 180 k-points, bands at 170 k-points): 44 s on 16 vCPUs (Intel Xeon).", "r²SCAN single point with density of states (16 atoms, 72 k-points, 576-point k-mesh for the density of states): 14 s on 16 vCPUs (Intel Xeon).", "r²SCAN+SOC single point with density of states (16 atoms, 72 k-points, 576-point k-mesh for the density of states): 98 s on 16 vCPUs (Intel Xeon).", "Together these used 64 vCPU-minutes."]}}